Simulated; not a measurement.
{"formula": "TiV2", "space_group": "I4/mmm", "property": "Bader charges", "method": {"name": "r²SCAN, with Bader's analysis of the density", "program": "our DFT code", "known_error": "In our tests on over 100 crystals, our DFT code's and VASP's mean charges of an element differed by 0.01 e in the median, and by about 0.3 e at most, in perchlorates, where our DFT code's match a calculation with all the electrons."}, "notes": ["A Bader charge is not an oxidation state: in a salt it's usually smaller, and in an alloy it also counts how the atoms share the space.", "Our own script averages the atoms' charges, and gives any maximum of the density on a bond between two like atoms of a non-metal or metalloid to those atoms.", "Electrons between the atoms, as in an electride, count as an atom's unless the density has a maximum there.", "The remaining notes are on the crystal's structure and ground state.", "r²SCAN can give a metal moments that are too large, or that the real one lacks, and can choose the wrong order.", "r²SCAN's large moments on V made several metals' volumes over 5% too large in our tests."], "caution": "The crystal's structure or ground state is in some doubt; see the notes after the results.", "structure": {"cell": {"a": 3.118, "c": 9.501}, "sites": [["Ti", "2a", 0, 0, 0], ["V", "4e", 0, 0, 0.3306]], "relaxed_in": "r²SCAN", "starting_structure": "a calculated one from the Alexandria database"}, "values": {"mean_charges_e": {"Ti": 0.76, "V": -0.38}, "mean_basin_volumes_Å3": {"Ti": 12.7, "V": 16.8}}, "ground_state": {"method": "r²SCAN", "program": "our DFT code", "energy_above_hull_meV_per_atom": 0, "magnetic_order": "antiferromagnetic"}, "notes_on_the_results": {"notes": ["The remaining notes are on the crystal's structure and ground state.", "In its magnetic order, a distortion strains the crystal by up to 1.7%, which is averaged out in the structure that is given."]}, "run_times": {"this_property": ["Our DFT code, r²SCAN single point with Bader charges (6 atoms, 972 k-points, spin-polarised): 48 s on 4 vCPUs (AMD EPYC)."]}}